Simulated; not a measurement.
{"formula": "CaYAuTe3", "space_group": "C2/m", "property": "Mössbauer parameters", "of": {"nucleus": "197Au"}, "method": {"name": "r²SCAN+rVV10", "program": "dft", "known_error": "Those of linear gold(I) were 11 to 38% too small, and those of square-planar gold(III) up to 1.9 mm/s off, most of all where the measured one is near zero."}, "notes": ["Spin–orbit coupling is left out, which can move the gradients at and beside Au and Te. In our tests it moved some heavy elements' by next to nothing, and Bi's in Bi₂Se₃ by over half."], "caution": "The crystal's structure or ground state is in some doubt; see the notes after the results.", "values": {"sites": {"Au": {"isomer_shift_mm_per_s": null, "quadrupole_splitting_mm_per_s": 1.11, "Vzz_1e21_V_per_m2": 9.68, "asymmetry": 0.69, "Vzz_axis": "along b"}}}, "structure": {"cell": {"a": 19.952, "b": 4.228, "c": 8.573, "beta": 101.13}, "sites": [["Ca", "4i", 0.1183, 0, 0.5715], ["Y", "4i", 0.1608, 0, 0.0915], ["Au", "4i", 0.446, 0, 0.7869], ["Te", "2a", 0, 0, 0], ["Te", "2d", 0, 0.5, 0.5], ["Te", "4i", 0.3138, 0, 0.6417], ["Te", "4i", 0.3232, 0, 0.1544]], "relaxed_in": "r²SCAN+rVV10", "starting_structure": "a calculated one from the Open Quantum Materials Database"}, "ground_state": {"method": "r²SCAN+rVV10", "program": "dft", "energy_above_hull_meV_per_atom": 79, "magnetic_order": "none"}, "notes_on_the_results": {"notes": ["The parameters are for atoms at rest. Velocities are for the γ ray of 77.3 keV. The splitting has the sign of eQVzz, for the ground level's tabulated quadrupole moment Q of +547 mb (Stone, IAEA, INDC(NDS)-0833, 2021).", "At Au the isomer shift comes out as +0.26 mm/s.", "By Löwdin's projections in the DFT code, Au's d orbitals hold 9.76 electrons, and dxy + dx²−y² − (dxz + dyz)/2 − dz² is −0.01, with z along the axis of Vzz. These counts move charge from anions to cations, so they compare only between sites with like neighbours, and to about 0.03 electron. A positive imbalance makes Vzz more positive, but uneven p orbitals, which aren't counted, often outweigh it.", "The isomer shift is against a source in Pt, from the density at the nucleus by a straight line that is fitted to the measured shifts of 12 sites. It misses those by nearly a fifth of their range, so the shift isn't given as a value.", "The remaining notes are on the crystal's structure and ground state.", "The ground state's bands, in r²SCAN+rVV10, touch or overlap only slightly, and that functional can close a real gap."]}, "run_times": {"this_property": ["r²SCAN+rVV10 single point with electric field gradients (12 atoms, 600 k-points): 95 s on 16 vCPUs (Intel Xeon).", "r²SCAN+rVV10 single point with electric field gradients on a coarser k-mesh as a check (12 atoms, 288 k-points): 1.9 min on 4 vCPUs (Intel Xeon).", "r²SCAN+rVV10 single point (12 atoms, 288 k-points): 39 s on 16 vCPUs (Intel Xeon).", "Together these used 43 vCPU-minutes."]}}